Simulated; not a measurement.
{"formula": "NbOBr2", "space_group": "C2", "property": "electronic permittivity and Born charges", "method": {"name": "HSE06 perturbation theory, with the ions held, on the structure from r²SCAN+rVV10", "program": "dft", "known_error": "In our tests of HSE06 on 19 crystals without moments, the electronic permittivity was typically 2% from the measured one, and at worst 35% too low."}, "notes": ["The indices and the reflectance, at normal incidence, hold well below the gap and above the vibrations, and the polarisability is by Clausius and Mossotti's relation. A single permittivity is a mean over directions, and the single index and the reflectance follow from the mean electronic permittivity. The principal indices are listed lowest first, and the birefringence is their spread.", "Tensors have x along a and y in the plane of a and b, and a Born tensor is that of the atom at its site's listed position, with a row for each direction of the field. An element's sites are numbered in the structure's order.", "The structure's stability wasn't tested in HSE06."], "caution": "Some of these results are doubtful; see the notes after them.", "values": {"electronic_permittivity": 5.18, "refractive_index": 2.28, "principal_refractive_indices": [2.013, 2.203, 2.577], "birefringence": 0.563, "reflectance_below_the_gap": 0.152, "electronic_polarisability_Å3_per_formula_unit": 12.7, "electronic_permittivity_tensor": [[4.23, 0, -0.65], [0, 4.85, 0], [-0.65, 0, 6.47]], "born_charges_e": [{"site": "Nb", "mean": 4.82, "tensor": [[2.53, -0.15, -0.34], [-0.03, 8.19, 0.03], [-0.34, 0.51, 3.72]]}, {"site": "O", "mean": -3.21, "tensor": [[-0.82, 0.16, 0.13], [0.04, -7.55, -0.09], [0.13, -0.53, -1.25]]}, {"site": "Br1", "mean": -1.09, "tensor": [[-0.8, -0.03, 0.35], [-0.01, -0.39, 0], [0.36, -0.01, -2.09]]}, {"site": "Br2", "mean": -0.52, "tensor": [[-0.92, -0.06, -0.13], [-0.07, -0.26, -0.02], [-0.15, -0.02, -0.38]]}]}, "structure": {"cell": {"a": 13.946, "b": 3.874, "c": 7.015, "beta": 105.41}, "sites": [["Nb", "4c", 0.0004, 0, 0.2858], ["O", "4c", 0.001, 0.5308, 0.2789], ["Br", "4c", 0.1323, 0.0418, 0.0688], ["Br", "4c", 0.1557, 0.0362, 0.584]], "relaxed_in": "r²SCAN+rVV10", "starting_structure": "a calculated one from the Materials Project"}, "ground_state": {"method": "r²SCAN+rVV10", "program": "dft", "energy_above_hull_meV_per_atom": 0, "magnetic_order": "none"}, "notes_on_the_results": {"notes": ["Light that passes straight through the layers has indices of 2.203 and 2.577, which differ by 0.374.", "Where the gap without exact exchange is narrow or closed, as it is here, HSE06's electronic permittivity can be far off.", "The remaining notes are on the crystal's structure and ground state.", "At its size, the gap in r²SCAN+rVV10 is typically 20 to 40% too narrow, by our tests, and can be under half the real one."]}, "run_times": {"this_property": ["HSE06 single point (8 atoms, 60 k-points): 21 s on 16 vCPUs (AMD EPYC).", "HSE06 DFPT permittivity and Born charges with their ground state (8 atoms, 60 k-points, further k-points of its own for the field's response): 40 s on 32 vCPUs (AMD EPYC).", "Together these used 27 vCPU-minutes."]}}